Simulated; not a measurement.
{"formula": "Gd2Hf2O7", "space_group": "Fd-3m", "property": "band gap", "method": {"name": "HSE06, without phonons or spin–orbit coupling, but for the values that name the coupling", "program": "dft"}, "notes": ["That is with the moments along c, and is only an estimate, since a magnet's band edges may be other states in the two methods.", "The remaining notes are on the crystal's structure and ground state.", "r²SCAN can choose the wrong magnetic order, or give one to a crystal that really has none."], "values": {"band_gap_eV": 5.0, "gap_type": "indirect", "valence_top_at": "X", "conduction_bottom_at": "Γ", "least_direct_gap_eV": 5.04, "least_direct_gap_at": "Γ", "band_gap_with_spin_orbit_eV": 4.96}, "structure": {"origin_choice": 2, "cell": {"a": 10.536}, "sites": [["Gd", "16c", 0, 0, 0], ["Hf", "16d", 0.5, 0.5, 0.5], ["O", "8a", 0.125, 0.125, 0.125], ["O", "48f", 0.4139, 0.125, 0.125]], "relaxed_in": "r²SCAN", "starting_structure": "a calculated one from the Materials Project"}, "ground_state": {"method": "r²SCAN", "program": "dft", "energy_above_hull_meV_per_atom": 0, "band_gap_eV": 3.96, "band_gap_with_spin_orbit_eV": 3.93, "magnetic_order": "antiferromagnetic"}, "notes_on_the_results": {"notes": ["The gap with spin–orbit coupling is HSE06's, less the 0.04 eV that the coupling takes from the gap in r²SCAN on this structure."], "on_the_method": {"known_error": "In our tests on crystals other than halides to which it gave 4 to 6 eV, HSE06 missed 14 measured band gaps by 0.4 eV on average, nearly always too narrow, and 28 edges of absorption by as much, either way."}}, "run_times": {"this_property": ["HSE06 single point (22 atoms, 16 k-points, spin-polarised): 28 s on 16 vCPUs (AMD EPYC)."]}}